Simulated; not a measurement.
{"material": "amorphous Hf₆₅Mg₁₈Al₁₇ oxide", "nominal_atomic_percent": {"Al": 6.22, "Hf": 23.77, "Mg": 6.58, "O": 63.44}, "how_its_cells_were_made": "The learned potential PET-MAD-S 1.6 cooled 6 melts of about 98 atoms (starting temperature 4100 to 4500 K) at 90 to 99 K/ps, with its pressure corrected to DFT's, to 45% of their starting temperature, and then to 300 K in a few ps. VASP, in r²SCAN+rVV10 without spin, then relaxed each glass's atoms and volume at 0 K. Springs kept the hot anions from pairing. So fast a quench leaves more disorder than a real glass has, and the composition may really crystallise or unmix.", "cell": "Number 2 of 6. One cell's values scatter about the glass's.", "atoms_in_the_cell": {"Al": 6, "Hf": 24, "Mg": 6, "O": 63}, "structure": {"method": "A learned potential's quench, last relaxed in r²SCAN+rVV10 by our DFT code.", "cubic_cell_side_angstrom": 10.563, "positions_angstrom": {"Al": [[9.57, 6.75, 5.95], [2.65, 9.03, 2.99], [7.74, 0.66, 8.34], [9.02, 9.42, 1.52], [1.93, 0.31, 5.05], [7.14, 9.42, 6.08]], "Hf": [[5.49, 3.31, 2.51], [4.98, 4.98, 5.85], [10.49, 1.69, 7.02], [5.62, 8.85, 9.23], [2.99, 0.12, 9.48], [10.25, 9.28, 9.04], [2.39, 7.65, 0.1], [4.67, 6.43, 2.8], [10.32, 5.78, 10.23], [8.1, 4.17, 7.98], [2.28, 5.49, 7.71], [2.36, 3.52, 3.98], [2.02, 6.95, 5.12], [3.0, 2.28, 7.13], [6.2, 9.26, 3.12], [5.07, 5.74, 9.93], [5.38, 1.27, 5.09], [10.44, 6.68, 2.87], [10.31, 3.62, 2.04], [0.88, 0.56, 1.65], [2.75, 3.29, 0.7], [8.22, 4.05, 4.86], [4.12, 8.8, 6.34], [8.09, 1.26, 2.97]], "Mg": [[7.88, 7.52, 8.19], [9.67, 9.49, 4.75], [8.3, 2.52, 10.43], [5.33, 2.76, 9.53], [7.51, 6.41, 1.31], [5.91, 0.81, 0.83]], "O": [[1.72, 2.19, 5.39], [4.15, 9.75, 8.06], [6.85, 0.53, 6.75], [6.78, 1.4, 9.68], [3.61, 4.3, 9.83], [0.22, 0.25, 5.59], [1.6, 3.6, 7.69], [3.93, 1.74, 8.77], [4.13, 2.47, 3.89], [8.97, 5.84, 4.46], [2.06, 7.3, 3.09], [6.39, 4.31, 9.06], [2.83, 4.88, 5.44], [6.88, 4.52, 6.3], [6.07, 8.25, 7.17], [0.79, 4.85, 3.4], [9.54, 7.5, 9.36], [6.45, 7.32, 2.7], [9.51, 0.07, 7.8], [2.78, 7.42, 6.93], [7.19, 2.49, 1.62], [4.1, 7.47, 9.36], [9.69, 1.87, 1.21], [7.59, 9.49, 8.98], [0.92, 4.2, 0.44], [2.1, 9.36, 1.24], [3.8, 6.58, 0.99], [0.05, 7.74, 4.63], [5.77, 0.74, 3.01], [8.63, 8.35, 6.29], [1.99, 1.41, 0.16], [4.67, 10.05, 10.55], [6.66, 7.12, 9.94], [9.82, 10.38, 2.82], [4.33, 5.43, 7.67], [5.7, 4.87, 3.87], [10.1, 10.0, 0.28], [8.94, 7.81, 2.05], [4.31, 6.86, 4.89], [8.76, 5.94, 7.38], [8.97, 4.39, 9.8], [2.01, 0.14, 3.29], [6.89, 2.5, 4.29], [8.8, 2.22, 8.41], [2.53, 9.02, 4.95], [7.42, 10.14, 1.59], [9.34, 3.35, 6.29], [0.68, 6.98, 1.01], [1.6, 0.92, 7.92], [1.51, 6.27, 9.32], [4.76, 2.91, 6.29], [9.29, 2.8, 3.62], [1.45, 2.48, 2.42], [3.57, 0.52, 5.89], [1.65, 9.08, 9.23], [4.34, 8.66, 2.76], [9.28, 5.33, 1.61], [5.87, 5.09, 1.27], [4.62, 2.38, 0.88], [3.47, 4.35, 2.37], [0.67, 6.13, 6.45], [7.81, 10.08, 4.38], [5.56, 9.58, 5.06]]}}, "density": {"method": "The volume that VASP's r²SCAN+rVV10 gave after the learned potential's quench.", "known_error": "It was 4% from the measured density (root mean square) in 45 oxide glasses and dense films.", "g_per_cm3": 7.89}, "thermal_conductivity": {"method": "Calculated by the harmonic theory of Allen and Feldman, in r²SCAN+rVV10 without spin, by our plane-wave PAW DFT code. That relaxed the cell's atoms again at its volume, to 0.003 eV/Å, and found its force constants by perturbation theory, at 500 eV and Γ. They were interpolated to 4×4×4 wavevectors, with the long-ranged forces of the Born charges. A mode's diffusivity sums its couplings to the others by the heat flux, and we gave that sum's delta function a Gaussian's standard deviation of 1.2 meV, which is four spacings of the lower half of the modes. The modes have Bose–Einstein statistics, and the structure is frozen at every temperature. Anharmonicity, the long free paths of sound waves, any electrons' heat and a film's interfaces are left out.", "known_error": "It usually reads low, and it failed its check on films. For about 55 bulk oxide glasses at room temperature, it gave a median 0.8 of the measured value, and 0.65 to 1.1 for eight in ten. About a quarter of those were measured as diffusivities, which we multiplied by our own heat capacities. For 19 oxide and nitride films the median was 0.8 too, but that range was 0.5 to 1.6, and it predicted the changes between one laboratory's films no better than assuming none. In–Zn and In–Ga–Zn oxides read 0.45 to 0.75, and no oxide of Hf or Zr could be checked. Other temperatures are nearly unchecked, and the cold values can be much lower still, as Si₃N₄'s was at 100 K.", "at_300_k_w_per_m_k": 0.823, "along_x_y_and_z_at_300_k_w_per_m_k": [0.818, 0.836, 0.816], "by_temperature_w_per_m_k": {"100 K": 0.368, "150 K": 0.532, "200 K": 0.661, "250 K": 0.755, "300 K": 0.823, "400 K": 0.908, "500 K": 0.956, "600 K": 0.984}}, "dielectric_response": {"method": "Perturbation theory in r²SCAN+rVV10 by our DFT code, on a shifted 2×2×2 mesh, with the ions' part from the harmonic modes at Γ. One soft mode can dominate that part in a cell.", "known_error": "These weren't themselves checked against measurements. In 356 oxide cells both constants were a median 2% above those of a method in VASP, whose static constant erred by about 25% against measured oxides. That one was 1.6 to 1.8 times too high for five of nine films with much La or Zr, and only 0.4 to 0.6 of the four highest measured constants, those of Nb₂O₅, SrTa₂O₆, LaLuO₃ and a bismuth borate.", "electronic_dielectric_constant": 3.96, "static_dielectric_constant": 16.2, "mean_born_charges_e": {"Al": 2.94, "Hf": 4.85, "Mg": 2.19, "O": -2.34}}, "run_times": ["r²SCAN+rVV10 relaxation, perturbation theory with a field and Allen–Feldman sums in our DFT code (99 atoms): 757 s on 16 vCPUs (AMD EPYC)."]}